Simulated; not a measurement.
{"property": "hyperfine couplings of a paramagnetic defect, as ESR and ENDOR would see them", "host": "β-Si₃N₄", "formula": "Si3N4", "defect": "Al on a site of Si next to Al on a site of Si", "symbol": "Al_Si–Al_Si", "charge": -1, "spin_S": "1/2", "method": "Every coupling is calculated by DFT, and not measured, in the plane-wave PAW program VASP 6.6.1 (a patched build), with the tensors as in Szász, Hornos, Marsman and Gali (Phys. Rev. B 88, 075202). Each is under its method's name: the screened hybrid HSE06; DD-PBE0, an unscreened hybrid with a share of 1/ε∞ = 0.248 of exact exchange (with ε∞ from r²SCAN in our DFT code); the meta-GGA r²SCAN; or the GGA PBEsol. With less exact exchange a trapped carrier tends to spread further. The cell has 168 sites, on r²SCAN's lattice from our DFT code, with the Γ point alone, a cutoff of 400 eV and the PAW files Al_GW, N and Si_GW. The starting structure and the spin came from an earlier search over sites, shapes and spins, in r²SCAN and HSE06 in our DFT code. HSE06 relaxed it at that spin, aiming at forces under 0.05 eV/Å. Each method was then made self-consistent at that one structure and spin, from HSE06's orbitals. The contact term includes VASP's perturbative term for the core's polarisation at N, which VASP finds with a GGA's potential in every method. It leaves out the frozen core's polarisation at Al and Si. The calculation is scalar-relativistic, with no spin–orbit coupling, and so has no g shift and no orbital term. It has no vibrations either. Nuclear spins, moments and abundances are from EasySpin's table, after Stone (IAEA INDC(NDS)-0658 and 0650).", "lab_check": "For nuclei other than transition-metal guests' own, the method passed its check against 73 measured couplings of 45 centres: HSE06's median error in a coupling's size was 7%, with 65 within 30%. DD-PBE0's was 7%, r²SCAN's 10% and PBEsol's 19%. HSE06's median error in 16 measured quadrupole couplings' sizes was 8%, and 58 of 71 centres had the point group of their source's model. Signs weren't checked, and many of the measured values were read from abstracts or from others' tables. Another 8 measured centres have no finished calculation.", "known_error": "In tests in HSE06 on a few centres, the largest coupling of the atom with the most spin changed by up to 7% in a cell twice as large (5 centres, in SiC, AlN, Si₃N₄ and HfO₂), by up to 3% with a higher cutoff and finer grids (9 centres), and by under 1% when relaxed further (10). In the first two of those tests, weaker couplings changed by up to 11% and 6%. All of those were at the Γ point. For five more centres in smaller cells of InGaZnO₄, In₂O₃ and ZnO, three of them at a mean-value point, the higher cutoff and finer grids changed none by over 4%. In narrower gaps the spin reaches further, and the errors are larger: for Se⁺ in Si, in PBEsol, 512 sites on a mesh changed the nearest Si's coupling by about 20%, and a weaker one by over a factor of two. Each PAW file was tested on a few small radicals or free ions, against all-electron X2C in PySCF in the same functional, with the coupling's operator by our own code. Each isotope below has VASP's error in a for the worst test with s-like spin, and for the worst with pure p or d spin, whose a comes from polarisation alone, where there was such a test. Those errors are percentages of the all-electron HSE06 value, and a positive one lies on the side away from zero. With p or d spin, much of r²SCAN's and PBEsol's difference from HSE06 in a is this error in the core's treatment, so b and the atoms' spins compare the functionals more fairly. The field gradients weren't tested in that way. Quadrupole couplings of B, Zn, Ga, Ge and In may be somewhat off. Searching 61 defects again, with three times the random moves, found a lower state at 7 of their 183 stable charges (4%).", "definitions": "Couplings are for H = S·A·I, with the state's whole spin S, and include the sign of the isotope's magnetic moment. The isotropic part a is the contact term. The axial part b is half of the dipolar principal value of largest size, so an axial tensor has a + 2b along its axis and a − b across it. At g = 2, 28.0 MHz splits a line by 1 mT. Vzz is the electric field gradient's principal value of largest size, and η is |Vxx − Vyy|/|Vzz|. In the methods other than HSE06, b and Vzz are from the principal values whose axes lie nearest to HSE06's. An atom's spin is the net spin, in electrons, of all the space that is nearer to it than to any other atom, so a vacancy's is shared among its neighbours. The parts by angular momentum are those within its PAW sphere, which misses much of a diffuse orbital and can take in some of a neighbour's. Places are in Å from the defect's middle. They and the axes are in the Cartesian frame of the primitive cell below. A small v is a vacancy.", "notes": ["The quadrupole coupling of Al may be somewhat too small, through its PAW file."], "structure_in_HSE06": {"in_words": "One Al lies on a 4-fold site of Si, with 4 N at 1.81 to 1.87 Å. One Al lies on a 4-fold site of Si, with 4 N at 1.82 to 1.87 Å. Those two atoms are 3.16 Å apart.", "atoms_as_element_x_y_z_spin": ["Al -0.60 1.46 0.00 0.00", "Al 0.60 -1.46 0.00 0.00", "N -0.57 2.41 1.55 0.01", "N -0.58 2.41 -1.55 0.01", "N 2.29 -2.14 0.00 0.00", "N -2.01 0.31 0.00 0.00", "N -0.24 -1.91 1.54 0.01", "N -0.24 -1.91 -1.54 0.01", "N 0.92 0.38 0.00 0.76"]}, "spin_on_all_atoms_by_element": {"HSE06": {"Al": 0.0, "N": 1.0, "Si": 0.01}, "DD-PBE0": {"Al": 0.0, "N": 0.99, "Si": 0.01}, "r²SCAN": {"Al": 0.0, "N": 1.0, "Si": 0.0}, "PBEsol": {"Al": 0.0, "N": 0.98, "Si": 0.01}}, "isotopes": {"²⁷Al": {"I": "5/2", "γ/2π_MHz/T": 11.103, "Q_barn": 0.1466, "natural_abundance_percent": 100.0, "tests_on_radicals": {"with s-like spin": {"all_electron_a_in_HSE06_MHz": 640, "VASP's_error_percent": {"HSE06": -1, "r²SCAN": -5, "PBEsol": 0}}, "with pure p spin": {"all_electron_a_in_HSE06_MHz": -118, "VASP's_error_percent": {"HSE06": 4, "r²SCAN": 11, "PBEsol": -4}}, "VASP's_error_in_b_in_HSE06_percent": 0}}, "¹⁴N": {"I": "1", "γ/2π_MHz/T": 3.078, "Q_barn": 0.02044, "natural_abundance_percent": 99.632, "tests_on_radicals": {"with s-like spin": {"all_electron_a_in_HSE06_MHz": 127, "VASP's_error_percent": {"HSE06": 2, "r²SCAN": 13, "PBEsol": 5}}, "with pure p spin": {"all_electron_a_in_HSE06_MHz": 26.2, "VASP's_error_percent": {"HSE06": 6, "r²SCAN": 67, "PBEsol": 22}}, "VASP's_error_in_b_in_HSE06_percent": 3}}, "²⁹Si": {"I": "1/2", "γ/2π_MHz/T": -8.465, "natural_abundance_percent": 4.6832, "tests_on_radicals": {"with s-like spin": {"all_electron_a_in_HSE06_MHz": -416, "VASP's_error_percent": {"HSE06": 1, "r²SCAN": -5, "PBEsol": 2}}, "with pure p spin": {"all_electron_a_in_HSE06_MHz": -145, "VASP's_error_percent": {"HSE06": 3, "r²SCAN": -15, "PBEsol": 8}}, "VASP's_error_in_b_in_HSE06_percent": -1}}}, "about_the_shells": "No symmetry was imposed on the runs. The approximate point group has those of the crystal's operations that keep the nearby atoms within 0.07 Å (0.2 Å in a flexible network, if its bonds match), and the main spins and their couplings within 15%, in HSE06 or on a mesh if one was run. Spins and tensors are averaged over it, since the supercell and its k-point often have less symmetry than the defect. Where they split like nuclei by more than that, the group found is too low. A shell is the nuclei of one element that lie about as far from the defect's middle and whose principal values match within about 5% of the largest, by symmetry or by chance. Its values are their mean, and its place, neighbours and axis are those of one of them. Only the defect's own atoms, those with the most spin and the most strongly coupled are given, and none that lies nearly as close to the defect's image in the next cell. The values are for one frozen structure, whose spin can be gathered on fewer atoms than ESR finds. A real centre that hops or tunnels between like distortions shows their average, and one on another of the host's sites may differ.", "approximate_point_group": "Cs", "shells": [{"nucleus": "²⁷Al", "count": 2, "role": "the defect's own", "place_Å": "-0.60 1.46 0.00", "from_the_nearest_atom_with_the_most_spin_Å": 1.87, "neighbours": "4 N at 1.81 to 1.87 Å", "spin_on_each_atom": {"HSE06": 0.0, "DD-PBE0": 0.001, "r²SCAN": -0.001, "PBEsol": 0.001}, "spin_in_its_sphere_in_HSE06": {"s": -0.003, "p": -0.005, "d": 0.003}, "isotropic_a_MHz": {"HSE06": -23.5, "DD-PBE0": -23.5, "r²SCAN": -23.7, "PBEsol": -18.0}, "axial_b_MHz": {"HSE06": 0.49, "DD-PBE0": 0.5, "r²SCAN": 0.35, "PBEsol": 0.46}, "principal_values_in_HSE06_MHz": [-24.3, -23.6, -22.5], "axis_of_b_in_HSE06": "0.76 -0.66 0.00", "quadrupole_coupling_eQVzz/h_MHz": {"HSE06": 4.85, "DD-PBE0": 4.87, "r²SCAN": 4.34, "PBEsol": 3.78}, "η_in_HSE06": 0.73}, {"nucleus": "¹⁴N", "count": 1, "role": "the one with the most spin in HSE06", "place_Å": "0.92 0.38 0.00", "neighbours": "1 Si at 1.73 Å and 2 Al at 1.87 Å", "spin_on_each_atom": {"HSE06": 0.76, "DD-PBE0": 0.762, "r²SCAN": 0.713, "PBEsol": 0.588}, "spin_in_its_sphere_in_HSE06": {"s": 0.018, "p": 0.497}, "isotropic_a_MHz": {"HSE06": 23.0, "DD-PBE0": 22.6, "r²SCAN": 43.3, "PBEsol": 14.2}, "core's_part_of_a_in_HSE06_MHz": -36.1, "axial_b_MHz": {"HSE06": 36.5, "DD-PBE0": 36.7, "r²SCAN": 35.0, "PBEsol": 28.1}, "principal_values_in_HSE06_MHz": [96.1, -13.6, -13.4], "axis_of_b_in_HSE06": "0.00 0.00 1.00", "quadrupole_coupling_eQVzz/h_MHz": {"HSE06": 5.03, "DD-PBE0": 5.06, "r²SCAN": 4.66, "PBEsol": 3.65}, "η_in_HSE06": 0.37}, {"nucleus": "²⁹Si", "count": 1, "place_Å": "2.51 1.07 0.00", "from_the_nearest_atom_with_the_most_spin_Å": 1.73, "neighbours": "4 N at 1.72 to 1.73 Å", "spin_on_each_atom": {"HSE06": 0.006, "DD-PBE0": 0.006, "r²SCAN": 0.003, "PBEsol": 0.007}, "spin_in_its_sphere_in_HSE06": {"s": -0.003, "p": -0.007, "d": 0.008}, "isotropic_a_MHz": {"HSE06": 30.1, "DD-PBE0": 30.1, "r²SCAN": 29.5, "PBEsol": 22.1}, "axial_b_MHz": {"HSE06": 0.38, "DD-PBE0": 0.38, "r²SCAN": 0.36, "PBEsol": 0.46}, "principal_values_in_HSE06_MHz": [30.9, 29.9, 29.7], "axis_of_b_in_HSE06": "0.01 1.00 0.00"}, {"nucleus": "¹⁴N", "count": 2, "place_Å": "0.83 0.34 -2.84", "from_the_nearest_atom_with_the_most_spin_Å": 2.84, "neighbours": "3 Si at 1.74 to 1.75 Å", "spin_on_each_atom": {"HSE06": 0.077, "DD-PBE0": 0.077, "r²SCAN": 0.088, "PBEsol": 0.099}, "spin_in_its_sphere_in_HSE06": {"s": 0.003, "p": 0.057}, "isotropic_a_MHz": {"HSE06": 5.86, "DD-PBE0": 5.79, "r²SCAN": 7.66, "PBEsol": 4.24}, "core's_part_of_a_in_HSE06_MHz": -4.34, "axial_b_MHz": {"HSE06": 4.51, "DD-PBE0": 4.48, "r²SCAN": 5.06, "PBEsol": 5.27}, "principal_values_in_HSE06_MHz": [14.9, 1.36, 1.35], "axis_of_b_in_HSE06": "0.00 0.00 1.00", "quadrupole_coupling_eQVzz/h_MHz": {"HSE06": -1.59, "DD-PBE0": -1.6, "r²SCAN": -1.5, "PBEsol": -1.32}, "η_in_HSE06": 0.04}, {"nucleus": "²⁹Si", "count": 4, "place_Å": "-0.57 1.40 -2.91", "from_the_nearest_atom_with_the_most_spin_Å": 3.43, "neighbours": "4 N at 1.69 to 1.75 Å", "spin_on_each_atom": {"HSE06": 0.0, "DD-PBE0": 0.0, "r²SCAN": 0.0, "PBEsol": 0.001}, "spin_in_its_sphere_in_HSE06": {"p": -0.001, "d": 0.001}, "isotropic_a_MHz": {"HSE06": 3.31, "DD-PBE0": 3.27, "r²SCAN": 4.0, "PBEsol": 3.75}, "axial_b_MHz": {"HSE06": -0.47, "DD-PBE0": -0.47, "r²SCAN": -0.47, "PBEsol": -0.41}, "principal_values_in_HSE06_MHz": [3.83, 3.73, 2.36], "axis_of_b_in_HSE06": "0.51 -0.29 0.81"}, {"nucleus": "²⁹Si", "count": 2, "place_Å": "2.42 1.03 -2.89", "from_the_nearest_atom_with_the_most_spin_Å": 3.33, "neighbours": "4 N at 1.74 Å", "spin_on_each_atom": {"HSE06": 0.0, "DD-PBE0": 0.0, "r²SCAN": 0.0, "PBEsol": 0.001}, "spin_in_its_sphere_in_HSE06": {"d": 0.001}, "isotropic_a_MHz": {"HSE06": 3.06, "DD-PBE0": 3.01, "r²SCAN": 3.69, "PBEsol": 3.62}, "axial_b_MHz": {"HSE06": -0.56, "DD-PBE0": -0.56, "r²SCAN": -0.57, "PBEsol": -0.48}, "principal_values_in_HSE06_MHz": [3.69, 3.56, 1.95], "axis_of_b_in_HSE06": "-0.44 -0.31 0.84"}, {"nucleus": "²⁹Si", "count": 2, "place_Å": "-0.75 4.09 1.47", "from_the_nearest_atom_with_the_most_spin_Å": 4.32, "neighbours": "4 N at 1.69 to 1.75 Å", "spin_on_each_atom": {"HSE06": 0.0, "DD-PBE0": 0.0, "r²SCAN": 0.0, "PBEsol": 0.0}, "isotropic_a_MHz": {"HSE06": 0.95, "DD-PBE0": 0.92, "r²SCAN": 1.14, "PBEsol": 1.26}, "axial_b_MHz": {"HSE06": -0.16, "DD-PBE0": -0.16, "r²SCAN": -0.14, "PBEsol": -0.12}, "principal_values_in_HSE06_MHz": [1.14, 1.07, 0.64], "axis_of_b_in_HSE06": "-0.39 0.90 0.20"}, {"nucleus": "²⁹Si", "count": 2, "place_Å": "-1.61 -2.90 -1.47", "from_the_nearest_atom_with_the_most_spin_Å": 4.4, "neighbours": "4 N at 1.69 to 1.75 Å", "spin_on_each_atom": {"HSE06": 0.0, "DD-PBE0": 0.0, "r²SCAN": 0.0, "PBEsol": 0.0}, "isotropic_a_MHz": {"HSE06": 0.82, "DD-PBE0": 0.8, "r²SCAN": 0.99, "PBEsol": 1.08}, "axial_b_MHz": {"HSE06": -0.15, "DD-PBE0": -0.15, "r²SCAN": -0.14, "PBEsol": -0.12}, "principal_values_in_HSE06_MHz": [1.0, 0.92, 0.53], "axis_of_b_in_HSE06": "0.59 0.78 0.20"}], "agreement_between_methods": {"about": "Each is against HSE06. The overlap is 1 − Σ|s − s′|/Σ(|s| + |s′|) over all atoms, and is 1 where their spins are the same. The counts and the mean are over the shells above that have a principal value of 5 MHz or more in HSE06, and the mean is of the changes' sizes, in the principal value whose axis lies nearest to that of HSE06's largest. DD-PBE0 has nearly HSE06's share of exact exchange in this host, so their agreement is little test.", "DD-PBE0": {"overlap_of_the_atoms'_spins": 1.0, "shells_with_the_same_sign_of_a": "4 of 4", "same_strongest_shell": true, "mean_change_in_the_largest_principal_value_percent": 0}, "r²SCAN": {"overlap_of_the_atoms'_spins": 0.95, "shells_with_the_same_sign_of_a": "4 of 4", "same_strongest_shell": true, "mean_change_in_the_largest_principal_value_percent": 10}, "PBEsol": {"overlap_of_the_atoms'_spins": 0.83, "shells_with_the_same_sign_of_a": "4 of 4", "same_strongest_shell": true, "mean_change_in_the_largest_principal_value_percent": 19}}, "host_crystal": {"space_group": "P6_3/m", "primitive_cell_Å": ["0.0000 0.0000 -2.9061", "3.8027 -6.5865 0.0000", "-7.6055 0.0000 0.0000"], "supercell_matrix": [[0, 2, 1], [0, 1, -1], [-4, -1, 0]], "nearest_image_Å": 13.2}, "run_times": ["a rough start in PBEsol or PBEsol+U, an HSE06 relaxation, and the couplings in HSE06 and then in the three other methods, in VASP (168 atoms): 3,240 s on 16 vCPUs (AMD EPYC)."]}